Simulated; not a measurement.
{"material": "amorphous Hf₇₂Al₂₈ oxide", "nominal_atomic_percent": {"Al": 9.79, "Hf": 25.17, "O": 65.03}, "how_its_cells_were_made": "The learned potential PET-MAD-S 1.6 cooled 6 melts of about 102 atoms (starting temperature 4100 to 4500 K) at 89 to 98 K/ps, with its pressure corrected to DFT's, to 45% of their starting temperature, and then to 300 K in a few ps. VASP, in r²SCAN+rVV10 without spin, then relaxed each glass's atoms and volume at 0 K. Springs kept the hot anions from pairing. So fast a quench leaves more disorder than a real glass has, and the composition may really crystallise or unmix.", "cell": "Number 1 of 6. One cell's values scatter about the glass's.", "atoms_in_the_cell": {"Al": 10, "Hf": 25, "O": 65}, "structure": {"method": "A learned potential's quench, last relaxed in r²SCAN+rVV10 by our DFT code.", "cubic_cell_side_angstrom": 10.6, "positions_angstrom": {"Al": [[3.5, 2.58, 7.48], [7.43, 0.87, 6.03], [5.88, 0.99, 8.35], [8.29, 0.07, 3.06], [5.27, 9.25, 6.0], [5.97, 0.03, 0.44], [9.25, 7.05, 8.04], [9.86, 9.65, 6.93], [3.16, 10.29, 2.79], [2.13, 9.71, 5.51]], "Hf": [[5.83, 3.83, 10.13], [3.76, 1.89, 0.89], [2.62, 10.33, 9.26], [5.48, 4.76, 5.54], [9.76, 2.5, 4.06], [8.36, 3.62, 7.62], [0.6, 8.2, 10.12], [0.81, 4.88, 8.52], [6.52, 2.33, 2.58], [2.9, 2.4, 4.21], [1.86, 7.75, 2.87], [9.03, 10.48, 9.72], [4.22, 4.85, 2.29], [9.38, 3.48, 0.49], [7.79, 8.06, 5.04], [7.88, 5.08, 3.32], [2.9, 7.23, 7.37], [0.67, 0.83, 1.4], [3.78, 6.92, 10.41], [10.55, 6.18, 5.31], [8.99, 7.52, 1.88], [0.54, 1.84, 7.06], [6.05, 6.67, 8.06], [0.94, 4.92, 1.98], [5.67, 8.17, 2.42]], "O": [[0.67, 10.45, 6.17], [0.53, 4.39, 10.57], [4.56, 0.24, 9.65], [1.41, 8.25, 4.77], [7.23, 1.93, 7.44], [4.55, 5.61, 4.04], [9.58, 1.47, 0.28], [10.48, 6.58, 9.21], [8.22, 8.98, 3.15], [6.68, 3.67, 4.27], [5.29, 5.65, 9.67], [2.17, 1.38, 10.45], [5.75, 0.22, 6.66], [3.04, 0.28, 4.5], [10.17, 3.16, 8.49], [3.56, 8.91, 6.27], [9.54, 7.76, 6.34], [1.11, 6.01, 3.69], [6.67, 4.73, 7.31], [9.3, 5.34, 1.67], [9.58, 8.82, 8.53], [9.59, 5.31, 7.15], [1.04, 2.39, 5.02], [1.48, 9.71, 2.28], [9.8, 0.6, 8.01], [1.71, 8.72, 8.27], [0.25, 2.94, 2.09], [9.26, 8.91, 0.47], [7.78, 6.77, 8.85], [3.69, 8.56, 2.99], [4.55, 2.67, 2.91], [7.06, 0.24, 9.52], [5.99, 8.98, 4.38], [6.07, 8.89, 0.71], [4.44, 6.05, 6.76], [7.59, 1.24, 4.25], [9.3, 2.37, 6.06], [0.41, 7.28, 1.43], [9.26, 6.95, 3.89], [2.58, 6.04, 1.5], [4.91, 2.6, 8.57], [6.27, 4.27, 1.65], [8.41, 3.09, 2.42], [2.39, 1.41, 2.39], [2.6, 0.99, 7.61], [2.48, 6.05, 9.13], [4.86, 6.63, 1.49], [9.62, 4.49, 4.38], [2.45, 3.96, 3.02], [7.09, 6.11, 5.0], [8.4, 9.99, 5.94], [4.43, 7.87, 8.71], [2.61, 8.57, 0.07], [7.22, 0.52, 1.78], [7.85, 3.69, 9.71], [5.81, 1.99, 0.53], [3.9, 3.82, 0.43], [4.06, 3.07, 5.82], [7.18, 6.77, 2.37], [1.42, 6.03, 6.73], [9.93, 0.68, 3.02], [4.54, 0.15, 1.76], [0.62, 10.23, 10.2], [6.46, 8.14, 6.71], [1.95, 3.4, 7.64]]}}, "density": {"method": "The volume that VASP's r²SCAN+rVV10 gave after the learned potential's quench.", "known_error": "It was 4% from the measured density (root mean square) in 45 oxide glasses and dense films.", "g_per_cm3": 8.05}, "thermal_conductivity": {"method": "Calculated by the harmonic theory of Allen and Feldman, in r²SCAN+rVV10 without spin, by our plane-wave PAW DFT code. That relaxed the cell's atoms again at its volume, to 0.003 eV/Å, and found its force constants by perturbation theory, at 500 eV and Γ. They were interpolated to 4×4×4 wavevectors, with the long-ranged forces of the Born charges. A mode's diffusivity sums its couplings to the others by the heat flux, and we gave that sum's delta function a Gaussian's standard deviation of 1.2 meV, which is four spacings of the lower half of the modes. The modes have Bose–Einstein statistics, and the structure is frozen at every temperature. Anharmonicity, the long free paths of sound waves, any electrons' heat and a film's interfaces are left out.", "known_error": "It usually reads low, and it failed its check on films. For about 55 bulk oxide glasses at room temperature, it gave a median 0.8 of the measured value, and 0.65 to 1.1 for eight in ten. About a quarter of those were measured as diffusivities, which we multiplied by our own heat capacities. For 19 oxide and nitride films the median was 0.8 too, but that range was 0.5 to 1.6, and it predicted the changes between one laboratory's films no better than assuming none. In–Zn and In–Ga–Zn oxides read 0.45 to 0.75, and no oxide of Hf or Zr could be checked. Other temperatures are nearly unchecked, and the cold values can be much lower still, as Si₃N₄'s was at 100 K.", "cautions": ["Some of these results are doubtful; see the notes after them."], "at_300_k_w_per_m_k": 0.858, "along_x_y_and_z_at_300_k_w_per_m_k": [0.925, 0.816, 0.834], "by_temperature_w_per_m_k": {"100 K": 0.39, "150 K": 0.555, "200 K": 0.687, "250 K": 0.786, "300 K": 0.858, "400 K": 0.951, "500 K": 1.0, "600 K": 1.03}, "notes_on_the_results": {"cautions": ["In this cell, some interpolated modes away from Γ are imaginary, and are left out.", "In this cell, halving or doubling the Gaussian changes the value at 100 K by 12%."]}}, "dielectric_response": {"method": "Perturbation theory in r²SCAN+rVV10 by our DFT code, on a shifted 2×2×2 mesh, with the ions' part from the harmonic modes at Γ. One soft mode can dominate that part in a cell.", "known_error": "These weren't themselves checked against measurements. In 356 oxide cells both constants were a median 2% above those of a method in VASP, whose static constant erred by about 25% against measured oxides. That one was 1.6 to 1.8 times too high for five of nine films with much La or Zr, and only 0.4 to 0.6 of the four highest measured constants, those of Nb₂O₅, SrTa₂O₆, LaLuO₃ and a bismuth borate.", "electronic_dielectric_constant": 3.99, "static_dielectric_constant": 20.6, "mean_born_charges_e": {"Al": 3.0, "Hf": 4.91, "O": -2.35}}, "run_times": ["r²SCAN+rVV10 relaxation, perturbation theory with a field and Allen–Feldman sums in our DFT code (100 atoms): 602 s on 16 vCPUs (AMD EPYC)."]}